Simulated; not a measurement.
{"formula": "NbCr4Sn", "space_group": "F-43m", "property": "Mössbauer parameters", "of": {"nucleus": "119Sn"}, "method": {"name": "r²SCAN", "program": "dft", "known_error": "In our tests its isomer shifts missed 27 measured ones by 0.12 mm/s on average, and its splittings were typically a quarter off, and too large for tin(II)."}, "notes": ["The parameters are for atoms at rest. Velocities are for the γ ray of 23.87 keV.", "The isomer shift is against CaSnO₃ or SnO₂, from the density at the nucleus by a straight line that is fitted to the measured shifts of 27 sites. How well it ranks similar crystals hasn't been tested.", "The values leave out spin–orbit coupling.", "The remaining notes are on the crystal's structure and ground state.", "r²SCAN puts the magnetic metals Cr, Fe and Co too low in energy beside many of their compounds, so one that has been made can seem unstable, most of all where that element is among its competing phases."], "values": {"sites": {"Sn": {"isomer_shift_mm_per_s": 1.11, "quadrupole_splitting_mm_per_s": 0}}}, "structure": {"cell": {"a": 6.921}, "sites": [["Nb", "4a", 0, 0, 0], ["Cr", "16e", 0.6251, 0.6251, 0.6251], ["Sn", "4c", 0.25, 0.25, 0.25]], "relaxed_in": "r²SCAN", "starting_structure": "a calculated one from the Alexandria database"}, "ground_state": {"method": "r²SCAN", "program": "dft", "energy_above_hull_meV_per_atom": 272, "magnetic_order": "none"}, "notes_on_the_results": {"notes": ["By Löwdin's projections, Sn's valence shell holds 1.15 s and 2.95 p electrons. These counts move charge from anions to cations, so they compare only between sites with like neighbours, and to about 0.03 electron. In a few test crystals an s electron was worth about +3.6 mm/s of shift, and a p electron −0.4."]}, "run_times": {"this_property": ["r²SCAN single point with electric field gradients, 2 runs (6 atoms): 24 s (13×13×13 k-mesh) and 38 s (17×17×17 k-mesh) on 4 vCPUs (Intel Xeon).", "r²SCAN single point (6 atoms, 10×10×10 k-mesh): 25 s on 4 vCPUs (Intel Xeon).", "Together these used 5.8 vCPU-minutes."]}}